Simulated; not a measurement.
{"formula": "HgVBr2", "space_group": "P2/c", "property": "Bader charges", "method": {"name": "r²SCAN+U+rVV10 (U = 1 eV on V), with Bader's analysis of the density", "program": "our DFT code", "known_error": "In our tests on over 100 crystals, our DFT code's and VASP's mean charges of an element differed by 0.01 e in the median, and by about 0.3 e at most, in perchlorates, where our DFT code's match a calculation with all the electrons."}, "notes": ["A Bader charge is not an oxidation state: in a salt it's usually smaller, and in an alloy it also counts how the atoms share the space.", "Our own script averages the atoms' charges, and gives any maximum of the density on a bond between two like atoms of a non-metal or metalloid to those atoms.", "The values leave out spin–orbit coupling.", "The remaining notes are on the crystal's structure and ground state.", "In our tests on five chlorides and bromides, the gap in r²SCAN with a U was up to 1.5 eV too narrow.", "With spin–orbit coupling a gap in r²SCAN+U+rVV10 is usually too narrow, so it needn't be nearer the real one than the gap without.", "r²SCAN+U+rVV10 can choose the wrong magnetic order, or give one to a crystal that really has none."], "values": {"mean_charges_e": {"Hg": 0.01, "V": 1.33, "Br": -0.67}, "mean_basin_volumes_Å3": {"Hg": 38.5, "V": 11.8, "Br": 30.7}}, "structure": {"cell": {"a": 9.355, "b": 3.698, "c": 6.467, "beta": 90.13}, "sites": [["Hg", "2e", 0, 0.243, 0.25], ["V", "2f", 0.5, 0.24, 0.25], ["Br", "4g", 0.3366, 0.258, 0.5812]], "relaxed_in": "r²SCAN+U+rVV10 (U = 1 eV on V)", "starting_structure": "a calculated one from the Alexandria database"}, "ground_state": {"method": "r²SCAN+U+rVV10", "program": "our DFT code", "energy_above_hull_meV_per_atom": 68, "magnetic_order": "antiferromagnetic"}, "notes_on_the_results": {"notes": ["The remaining notes are on the crystal's structure and ground state.", "The crystal's relaxation began in space group R-3m with 4 atoms in the primitive cell, and didn't keep that symmetry."]}, "run_times": {"this_property": ["Our DFT code, r²SCAN+U+rVV10 single point with Bader charges (16 atoms, 128 k-points, spin-polarised): 74 s on 16 vCPUs (Intel Xeon)."]}}